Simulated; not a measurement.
{"film": "amorphous Ga–Zn oxide (Ga:Zn = 1:2)", "defect": "one N in place of an O", "series": "N atoms in place of O in amorphous Ga–Zn oxide (Ga:Zn = 1:2), from site to site", "method": "Plane-wave PAW DFT in our DFT code, at the one k-point (¼, ¼, ¼) and at the film's own fixed lattice. r²SCAN found the structures, with the middle of a smooth cutoff at 330 eV in the searches and then at 540 eV. HSE06, DD-PBE0 and HISS are single points at those structures, at 510 eV. DD-PBE0 has 1/ε∞ = 0.302 of exact exchange, by the film's calculated ε∞, and HISS is a double range-separated hybrid. An even number of electrons was relaxed without spin, and then tested for a lower magnetic state in r²SCAN, but not in the hybrids. \"HSE06, relaxed\" is no single point, but has each structure converged again in HSE06. At each charge DFT relaxed starting structures about the site. Where a first round of those gave a form of the wanted sort, with an even number of electrons, a learned potential proposed more. The lowest form of that sort was taken, which needn't be the lowest in the cell. Where hops were searched, it then settled, step by step, into any lower minimum that it reaches with its charge kept, either over less than 0.2 eV or, if that minimum is no hop away, by a way no higher than its lowest hop. The film wasn't annealed about it. At −1 it's the ion N³⁻ at the chosen O's site, or within 2.5 Å of it. At 0 that N has one hole, and at +1 it's bonded to a neighbouring O, wherever the two then lie. A lone N with two holes, or one that is bonded to several O, wasn't searched. A single hole counts as trapped if two atoms have at least 0.45 of its spin in r²SCAN, by Hirshfeld's moments. r²SCAN tends to spread a hole, and to distort the film too little about it. It may find none where a hybrid would, and the hybrids' single points may bind one too weakly. That, or a missed form, would make the correlation energy U too low. A formation energy has the Fermi level at the same method's conduction edge, counts N from ½N₂ and O from ½O₂ at rest, and has Kumagai and Oba's correction for a charge's images. A level (q/q′) is the Fermi level at which those charges' lowest forms tie. Unless they say otherwise, levels are counted from the same method's conduction edge in the perfect cell, with its atoms at rest, so a positive one is in the band. The valence edge is that cell's highest filled level, and a level under it means that the holes would rather be in the band. Two charges' forms may lie at different places, and what is calculated from both then includes the energy of that move. The edges are from a 2×2×2 mesh through Γ. Electrons that spread over more than a quarter of the atoms are the band's, and give no value. Atoms' charges and spins, lengths and harmonic wavenumbers are r²SCAN's, the last with all but the defect's own atoms held. A free energy adds the ideal gases, those atoms' modes and an O₂'s spin states, less the chosen O's three modes for each O of the film that those atoms include or replace, and no other change in the film's vibrations or edges. To see whether the glass itself had relaxed, each of r²SCAN's forms was undone and relaxed, which can miss a gain. A form one hop away wasn't, and may include one. It's the end of a hop that was recorded, and others may end lower. In, Ga and Zn count as bonded to O, F or N within 2.65, 2.35 and 2.5 Å, and to Cl within 0.35 more. Two anions are bonded within 2.1 Å, or 2.3 with Cl. A metal's count of O leaves out an added O₂. Its bond to O is broken or made if it passes that length by 0.15 Å on both sides. Coordinates are in Å from the middle of the defect's anions, or from the O that has most of a lone hole, as are a form's distances to the chosen site and to other forms. The film's change leaves out any atom that is added or taken out, with its bonds.", "film's_making": "The film is modelled by 7 cubic, periodic and stoichiometric cells of 156 atoms, with no surface and no hydrogen of their own. A learned potential cooled each from a melt, at 30 K/ps from 1,900 to 700 K, at no pressure. Most compositions were cooled more slowly, but those like this one then tend to crystallise. 1 more of this film's cells was dropped for beginning to crystallise. r²SCAN relaxed the cells to zero pressure, though a cube keeps a shear stress of about 1 GPa, and aged them: it put a vacancy (neutral, and +2) or a proton at each O, or a hydride beside each metal atom, relaxed, undid that and relaxed again, and kept any form that was over 0.04 eV lower with no O–O or metal–metal bond. A wider search can still find lower ones. A sputtered or ALD film isn't made so, and its structure may differ.", "known_errors": "At 30 sites of ten such defects in three compositions, r²SCAN's search was repeated with up to twice the starts and other random shakes. Of their 55 forms, 51 kept their energy within 0.05 eV. The other four differed by 0.3 to 0.5 eV (20 to 35% of r²SCAN's mean gap), two each way, so a search can miss a lower form. In cells four times as large, relaxed again in r²SCAN at the lower cutoff and with no new search, 55 formation energies moved by 0.13 eV, and 39 levels by 0.12 (root mean squares; both about 9% of that gap). Those of charged added O, of two holes and of two trapped electrons moved by up to 0.5. At the same structures, 16 r²SCAN levels differed in VASP by 0.04 eV, and 47 formation energies by 0.08 (root mean squares; 3 and 6% of that gap). From each method's conduction edge, 27 two-electron levels of added O, and of N, F or Cl in an O's place, lay on average 0.60 eV higher in r²SCAN than in the RPA with G₀W₀'s edge, and 0.42 higher in HSE06 (20 and 14% of G₀W₀'s gap). DD-PBE0's and HISS's differed from the RPA's by 2 and 4% of it (root mean squares).", "lab_check": "No energy or level of this defect in an amorphous film was compared with a measurement, so those and their trends with composition are unchecked. In crystals, the enthalpies of making Zn₃N₂, GaN and InN from their metals' oxides and N₂, with O₂ given off, were compared with measured ones, at 298 K and with r²SCAN's harmonic modes. HSE06's were 8% too low (0.39 eV for each N; a root mean square), which misses our bar of 0.2 eV, DD-PBE0's 8%, r²SCAN's 6% and HISS's 3%. HSE06's changes between metals were off by 22% of the measured changes, within our bar of 50%. In crystalline ZnO, the (0/−1) level's depth under the conduction edge was compared with a measured optical threshold. HSE06's was 45% too shallow (0.95 eV), which misses our bar of 0.3 eV, r²SCAN's 72%, DD-PBE0's 30% and HISS's 27%, though a threshold can overstate a level's depth. There HSE06 puts most of the neutral form's hole on N, as is observed. The level's change between oxides is unchecked. HSE06's gap of amorphous InGaZnO₄ is 21% under measured ones, and DD-PBE0's and HISS's are 8 to 9% over.", "cell": {"atoms": "Ga24 Zn48 O84", "side_Å": 12.54, "film's_density_g/cm³": 5.14}, "site": "cell 6, site 126 (GaZn3), an O that was chosen at random, apart from its cell's others", "that_O_in_the_perfect_film": {"its_metals_(and_how_many_O_each_has)": "Ga at 1.85 Å (4 O), Zn at 1.97 Å (4 O), Zn at 2.02 Å (4 O), Zn at 2.12 Å (5 O)", "Bader_charge_e": -1.29, "electron's_potential_energy_over_the_mean_at_O_eV": 0.36, "atoms_within_3.5_Å_of_it_xyz": "O 0.00 0.00 0.00; Ga 1.50 0.69 -0.82; Zn 0.71 -1.84 0.04; Zn -1.69 0.65 -0.88; Zn -0.57 0.94 1.81; O 2.51 -0.71 -0.01; O -0.61 1.99 -1.84; O -2.30 1.42 0.78; O 1.04 0.22 2.65; O -2.28 -1.12 -1.35; O 1.76 0.27 -2.63; O 2.20 2.32 -0.35; O 1.05 -2.66 -1.71; Zn 2.80 -0.19 1.86; O 0.76 -3.06 1.52"}, "cell's_gap_eV": {"r²SCAN": 1.54, "HSE06": 2.76, "DD-PBE0": 3.98, "HISS": 3.66, "HSE06, relaxed": 2.77}, "calculated_static_permittivity_in_the_correction": 10.6, "charges": [{"charge": "+1", "starting_structures": "33", "it_is": "N bonded to an O", "bonds": ["O–N at 1.580 Å"], "its_anions": [{"atom": "O", "its_metals_(and_how_many_O_each_has)": "Zn at 1.96 Å (4 O), Zn at 2.00 Å (4 O), Ga at 2.34 Å (4 O)", "Bader_charge_e": -0.92}, {"atom": "N", "its_metals_(and_how_many_O_each_has)": "Ga at 1.85 Å (4 O), Zn at 1.93 Å (3 O), Zn at 2.17 Å (4 O)", "Bader_charge_e": -0.92}], "from_the_chosen_site_Å": 1.47, "film's_change": {"furthest_move": "Zn by 0.66 Å", "move_over_0.5_Å": "2 Zn and 1 Ga", "bonds_broken": "1 Zn–O", "bonds_made": "1 Ga–O and 1 Zn–O"}, "atoms_within_3.5_Å_xyz": "O 0.77 -0.18 0.05; N -0.77 0.18 -0.05; Ga -0.25 1.45 -1.29; Zn -1.35 -1.63 -0.36; Zn 1.30 0.20 1.90; Zn 1.85 -1.72 -0.60; Zn -1.84 1.17 1.55; O -0.44 0.56 2.71; O 0.36 0.64 -2.86; O 0.77 2.86 -0.69; O -0.42 -2.37 -1.92; O -0.91 -2.84 1.11; Zn 0.73 -1.30 -3.08; Zn 2.54 2.29 -0.34; O 1.27 -1.64 2.74; O 2.79 1.45 1.41", "its_own_atoms'_wavenumbers_cm⁻¹": [733, 692, 523, 446, 289, 246], "highest_filled_Kohn–Sham_level,_where_it's_over_the_valence_edge_and_lies_at_the_defect,_from_the_conduction_edge_eV": {"r²SCAN": -1.22, "HSE06": -2.34, "DD-PBE0": -3.53, "HISS": -3.2, "HSE06, relaxed": -2.26}, "formation_energy_eV": {"r²SCAN": 6.01, "HSE06": 6.35, "DD-PBE0": 7.0, "HISS": 7.17, "HSE06, relaxed": 6.35}, "of_which_the_images'_correction_in_r²SCAN_eV": 0.14, "to_add_for_a_free_energy_eV": {"against": "1 bar of N₂ and 0.2 bar of O₂"}}, {"charge": "0", "starting_structures": "8, of which 1 shared their charge with a band, or had no bond to hold it", "its_anions": [{"atom": "N", "its_metals_(and_how_many_O_each_has)": "Ga at 1.91 Å (3 O), Zn at 1.95 Å (3 O), Zn at 2.04 Å (4 O), Zn at 2.10 Å (3 O)", "Bader_charge_e": -1.21, "spin": 0.62}], "atoms_with_at_least_0.1_of_the_hole's_spin": [{"atom": "N", "its_metals_(and_how_many_O_each_has)": "Ga at 1.91 Å (3 O), Zn at 1.95 Å (3 O), Zn at 2.04 Å (4 O), Zn at 2.10 Å (3 O)", "Bader_charge_e": -1.21, "spin": 0.62, "is_the_defect's_own_atom": true}], "from_the_chosen_site_Å": 0.12, "film's_change": {"furthest_move": "O by 0.13 Å"}, "atoms_within_3.5_Å_xyz": "N 0.00 0.00 0.00; Ga 1.50 0.73 -0.92; Zn 0.70 -1.82 -0.07; Zn -0.57 0.98 1.70; Zn -1.71 0.76 -0.95; O 2.55 -0.64 -0.11; O 1.07 0.26 2.55; O -2.22 -1.01 -1.45; O -0.61 2.03 -1.94; O -2.38 1.53 0.67; O 1.78 0.31 -2.73; O 2.22 2.37 -0.48; Zn 2.84 -0.14 1.76; O 1.14 -2.65 -1.80; O 0.81 -3.05 1.41", "formation_energy_eV": {"r²SCAN": 4.56, "HSE06": 4.76, "DD-PBE0": 4.8, "HISS": 4.91, "HSE06, relaxed": 4.75}}, {"charge": "−1", "starting_structures": "25", "it_is": "a nitride ion", "its_anions": [{"atom": "N", "its_metals_(and_how_many_O_each_has)": "Ga at 1.88 Å (3 O), Zn at 1.93 Å (3 O), Zn at 1.95 Å (3 O), Zn at 1.96 Å (3 O)", "Bader_charge_e": -1.52}], "from_the_chosen_site_Å": 0.21, "film's_change": {"furthest_move": "O by 0.96 Å", "move_over_0.5_Å": "1 O", "bonds_broken": "1 Zn–O", "bonds_made": "1 Ga–O"}, "atoms_within_3.5_Å_xyz": "N 0.00 0.00 0.00; Ga 1.55 0.64 -0.86; Zn -0.25 0.79 1.74; Zn -1.59 0.64 -0.94; Zn 0.71 -1.82 -0.02; O 2.63 -0.78 -0.11; O -0.51 1.96 -2.01; O -2.22 -1.09 -1.64; O 1.29 0.16 2.71; O 1.90 0.23 -2.68; O 2.42 2.24 -0.46; O -2.92 1.62 0.21; Zn 2.92 -0.30 1.75; O -0.24 2.87 1.90; O 1.20 -2.71 -1.78", "its_own_atoms'_wavenumbers_cm⁻¹": [672, 577, 524], "highest_filled_Kohn–Sham_level,_where_it's_over_the_valence_edge_and_lies_at_the_defect,_from_the_conduction_edge_eV": {"r²SCAN": -0.52, "HSE06": -1.56, "DD-PBE0": -2.71, "HISS": -2.31, "HSE06, relaxed": -1.6}, "formation_energy_eV": {"r²SCAN": 4.21, "HSE06": 4.02, "DD-PBE0": 3.62, "HISS": 3.97, "HSE06, relaxed": 4.0}, "of_which_the_images'_correction_in_r²SCAN_eV": 0.12, "to_add_for_a_free_energy_eV": {"against": "1 bar of N₂ and 0.2 bar of O₂", "100 °C": -0.05}}], "between_the_charges'_forms_in_r²SCAN_Å": {"+1 and 0": 1.5, "+1 and −1": 1.6, "0 and −1": 0.2}, "levels_from_the_conduction_edge_eV": {"(+1/−1)": {"r²SCAN": -0.9, "HSE06": -1.17, "DD-PBE0": -1.69, "HISS": -1.6, "HSE06, relaxed": -1.17}, "(+1/0)": {"r²SCAN": -1.45, "HSE06": -1.6, "DD-PBE0": -2.19, "HISS": -2.26, "HSE06, relaxed": -1.6}, "(0/−1)": {"r²SCAN": -0.35, "HSE06": -0.74, "DD-PBE0": -1.19, "HISS": -0.94, "HSE06, relaxed": -0.75}}, "those_levels_over_the_valence_edge_eV": {"(+1/−1)": {"r²SCAN": 0.64, "HSE06": 1.6, "DD-PBE0": 2.29, "HISS": 2.06, "HSE06, relaxed": 1.6}, "(+1/0)": {"r²SCAN": 0.09, "HSE06": 1.17, "DD-PBE0": 1.79, "HISS": 1.4, "HSE06, relaxed": 1.17}, "(0/−1)": {"r²SCAN": 1.19, "HSE06": 2.03, "DD-PBE0": 2.79, "HISS": 2.72, "HSE06, relaxed": 2.03}}, "correlation_energy_U,_the_second_electron's_level_less_the_first's_eV": {"r²SCAN": 1.1, "HSE06": 0.86, "DD-PBE0": 1.01, "HISS": 1.32, "HSE06, relaxed": 0.86}, "stablest_of_these_charges_at_the_conduction_edge,_before_any_hop": {"r²SCAN": "−1", "HSE06": "−1", "DD-PBE0": "−1", "HISS": "−1", "HSE06, relaxed": "−1"}, "those_methods_agree_on_it": true, "formation_energy_of_this_site's_bare_vacancy,_before_any_settling_elsewhere,_by_charge_eV": {"+2": {"r²SCAN": 3.82, "HSE06": 4.27, "DD-PBE0": 5.43, "HISS": 5.49, "HSE06, relaxed": 4.29}, "0": {"r²SCAN": 3.82, "HSE06": 3.65, "DD-PBE0": 3.76, "HISS": 4.07, "HSE06, relaxed": 3.64}}, "energy_of_filling_it_from_½N₂,_with_electrons_at_the_conduction_edge_eV": {"from charge 0 to −1": {"r²SCAN": 0.39, "HSE06": 0.37, "DD-PBE0": -0.14, "HISS": -0.1, "HSE06, relaxed": 0.36}, "from charge +2 to −1": {"r²SCAN": 0.39, "HSE06": -0.26, "DD-PBE0": -1.82, "HISS": -1.53, "HSE06, relaxed": -0.29}}, "note_on_the_runs": "A run of rough relaxations has up to four, with the time of all and the steps of the longest.", "run_times": ["rough r²SCAN relaxations of a search, in our DFT code, 28 runs (156 atoms): 79 to 1,726 s each on 4 vCPUs (AMD EPYC, Intel Xeon).", "relaxations with a learned potential, and not DFT, 2 runs (156 atoms): 5 s each on one shared H100.", "r²SCAN relaxation and single point, in our DFT code, 4 runs (156 atoms): 197 to 351 s each on 8 vCPUs (AMD EPYC, Intel Xeon).", "single points in HSE06, DD-PBE0, HISS, with the search for lower states, in our DFT code, 4 runs (156 atoms): 41 to 89 s each on one H100.", "HSE06 relaxation and single point, in our DFT code, 4 runs (156 atoms): 21 to 40 s each on one H100.", "r²SCAN force constants by finite differences, in our DFT code, 3 runs (156 atoms): 153 to 625 s each on 8 vCPUs (AMD EPYC, Intel Xeon).", "the molecule N₂ in each method, with its modes, in our DFT code (2 atoms): 148 s on 8 vCPUs (AMD EPYC).", "the molecule O₂ in each method, in our DFT code (2 atoms): 43 s on one H200.", "single points in r²SCAN, HSE06, DD-PBE0, HISS, with the search for lower states, in our DFT code (156 atoms): 105 s on one H100.", "single points in HSE06, with the search for lower states, in our DFT code (156 atoms): 33 s on one H100."]}